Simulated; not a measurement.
{"formula": "Li3BrCl2", "space_group": "Fdd2", "property": "band gap", "method": {"name": "HSE06, without phonons or spin–orbit coupling, but for the values that name the coupling", "program": "dft"}, "structure": {"cell": {"a": 7.914, "b": 23.735, "c": 11.179}, "sites": [["Li", "16b", -0.0006, 0.2445, 0], ["Li", "16b", 0.0109, 0.4197, 0.9932], ["Li", "16b", 0.0114, 0.0825, 0.9891], ["Br", "16b", 0.0009, 0.1688, 0.3694], ["Cl", "8a", 0, 0, 0.3689], ["Cl", "8a", 0, 0, 0.8685], ["Cl", "16b", -0.0002, 0.1654, 0.8691]], "relaxed_in": "r²SCAN", "starting_structure": "a calculated one from the Alexandria database"}, "values": {"band_gap_eV": 6.63, "gap_type": "direct", "valence_top_at": "Γ", "conduction_bottom_at": "Γ", "least_direct_gap_eV": 6.63, "band_gap_with_spin_orbit_eV": 6.55}, "ground_state": {"method": "r²SCAN", "program": "dft", "energy_above_hull_meV_per_atom": 8, "band_gap_eV": 6.05, "magnetic_order": "none"}, "notes_on_the_results": {"notes": ["The gap with spin–orbit coupling is HSE06's, less the 0.08 eV that the coupling takes from the gap in r²SCAN on this structure."], "on_the_method": {"known_error": "In our tests on 19 halides to which it gave over 6 eV, HSE06 was 2 eV narrower than the measured gap on average."}}, "run_times": {"this_property": ["HSE06 single point with band energies (24 atoms, 15 k-points, bands at 4 k-points): 22 s on 16 vCPUs (AMD EPYC).", "r²SCAN+SOC single point with band energies (24 atoms, 25 k-points, with a search for the band edges over many further k-points): 67 s on 16 vCPUs (AMD EPYC).", "Together these used 24 vCPU-minutes.", "Of these, the runs added for a study of the band edges with spin–orbit coupling (methods run: r²SCAN+SOC) used 18 vCPU-minutes.", "A calculation may also rest on runs that weren't added for it."]}}